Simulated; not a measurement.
{"formula": "Rb3Ag2CdCl9", "space_group": "P-3m1", "property": "relaxed structure and formation energy", "method": {"name": "r²SCAN+rVV10", "program": "dft"}, "notes": ["A learned potential took the relaxation's first steps, and DFT finished it. No distortion of lower symmetry was looked for, except any that an order of spins or orbitals brings, so the crystal may be unstable against one.", "The hull is built from a list of measured and predicted phases of these elements, in the same method. Most of those were relaxed by a learned potential and then loosely by DFT, which in a few left the potential's cell as it was.", "In our tests the cohesive energies of 22 transition metals missed by 0.4 eV per atom on average, and a compound carries its elements' errors in proportion.", "The states at the Fermi level are averaged over about 0.1 eV.", "A label such as Rb1 counts that element's sites, in the structure's order.", "The formation energy is relative to bcc Rb, fcc Ag, hcp Cd and Cl₂ molecules.", "Our list of phases has no other structure of this formula, so none was compared."], "caution": "Some of these results are doubtful; see the notes after them.", "structure": {"cell": {"a": 7.201, "c": 8.831}, "sites": [["Rb", "1a", 0, 0, 0], ["Rb", "2d", "1/3", "2/3", 0.3353], ["Ag", "2d", "1/3", "2/3", 0.8392], ["Cd", "1b", 0, 0, 0.5], ["Cl", "3e", 0.5, 0, 0], ["Cl", "6i", 0.1675, 0.8325, 0.6695]], "relaxed_in": "r²SCAN+rVV10", "before_relaxation": {"source": "a calculated one from the Alexandria database", "space_group": "P-3m1", "cell": {"a": 7.352, "c": 9.014}, "sites": [["Rb", "1a", 0, 0, 0], ["Rb", "2d", "1/3", "2/3", 0.3351], ["Ag", "2d", "1/3", "2/3", 0.839], ["Cd", "1b", 0, 0, 0.5], ["Cl", "3e", 0.5, 0, 0], ["Cl", "6i", 0.1673, 0.8327, 0.6695]]}}, "values": {"formation_energy_eV_per_atom": -1.492, "energy_above_hull_meV_per_atom": 28, "cohesive_energy_eV_per_atom": 2.96, "band_gap_eV": 0.0, "states_at_fermi_level_per_eV_per_atom": 0.22, "unenhanced_sommerfeld_coefficient_mJ_per_K2_per_mol_of_atoms": 0.51, "density_g_per_cm3": 3.78, "volume_Å3_per_atom": 26.44, "magnetic_order": "none", "dimensions_of_bonding": 3, "is_polar": false, "nearest_neighbours_Å": {"Ag–Cl": 2.52, "Cd–Cl": 2.57, "Rb–Cl": 3.59}, "neighbours": {"Rb1": "12 Cl (6 at 3.59 and 6 at 3.60 Å) [RbCl₁₂ cuboctahedron]", "Rb2": "12 Cl (9 at 3.60 and 3 at 3.62 Å) [RbCl₁₂ cuboctahedron]", "Ag": "6 Cl (3 at 2.52 and 3 at 2.55 Å) [AgCl₆ octahedron]", "Cd": "6 Cl at 2.57 Å [CdCl₆ octahedron]", "Cl1": "2 Ag at 2.52 Å (180° apart) and 4 Rb (2 at 3.60 and 2 at 3.62 Å)", "Cl2": "1 Ag at 2.55 Å, 1 Cd at 2.57 Å (Ag–Cl–Cd 180°) and 4 Rb (1 at 3.59 and 3 at 3.60 Å)"}, "lowest_mixture_of_other_formulas": [{"formula": "RbAgCl3", "space_group": "Pm-3m", "share_of_atoms": 0.667, "formation_energy_eV_per_atom": -1.366, "structure_is_from": "the Materials Project"}, {"formula": "RbCdCl3", "space_group": "Pnma", "share_of_atoms": 0.333, "formation_energy_eV_per_atom": -1.829, "structure_is_from": "the Materials Project"}], "energy_above_that_mixture_meV_per_atom": 28}, "notes_on_the_results": {"notes": ["Through its 6 Cl, Ag shares corners with 3 Ag (Ag–Cl–Ag 180°) and 3 Cd. Through its 6 Cl, Cd shares corners with 6 Ag. That count leaves out Rb.", "No lower state came from starting with parallel or opposed spins. The first, coarse run had moments, which died in the relaxation.", "Its Fermi level lies about 0.5 eV below a gap of about 2.4 eV, with 2 holes between them for every 15 atoms.", "By the formula's charges, there are holes on its Ag or its anions, which r²SCAN+rVV10 may spread too far. So the real crystal may have moments or a gap, as most other salts with such holes do in our calculations."], "on_the_method": {"known_error": "On compounds with a large volume per atom in our tests, it missed measured formation enthalpies by 0.06 eV per atom and volumes by 1.7% on average. Its competing phases and elements may have used any of our builds. Put on one zero, their energies agreed within 0.13 meV per atom in nine of ten, but about one magnetic run in fifty ended in another state."}}, "run_times": {"relaxation_and_ground_state": ["The learned potential PET-MAD, first guess at the structure, which DFT may not use (15 atoms): 9 s on 4 vCPUs (AMD EPYC).", "r²SCAN+rVV10 single point, 2 runs (15 atoms): 20 s (4×4×4 k-mesh, light settings) and 23 s (36 k-points, spin-polarised) on 4 vCPUs (Intel Xeon).", "r²SCAN+rVV10 single point, 14 runs: from 4 s (15 atoms, 4×4×4 k-mesh, spin-polarised, light settings) to 27 s (30 atoms, 32 k-points, spin-polarised, light settings) on 16 vCPUs, summing to 3.0 min.", "r²SCAN+rVV10 relaxation, 2 runs (15 atoms, 5×5×5 k-mesh, spin-polarised, 5 steps): 9 to 12 s each on 16 vCPUs (AMD EPYC).", "r²SCAN+rVV10 single point with band energies (15 atoms, 144 k-points, bands at 74 k-points): 22 s on 16 vCPUs (Intel Xeon).", "Together these used 62 vCPU-minutes."]}}